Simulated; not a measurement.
{"formula": "AlMoO4", "space_group": "Cmmm", "property": "altermagnetism and spin splitting", "method": {"name": "r²SCAN+U (U = 2.7 eV on Mo)", "program": "dft", "known_error": "Its classing of a given order agreed with a second analysis for all 137 antiferromagnets in our tests, so it is as sure as the calculated order and structure."}, "notes": ["These values belong to the calculated collinear order, which may well not be the real one, and another order would have others.", "The remaining notes are on the crystal's structure and ground state.", "The gap in r²SCAN+U may be too narrow, but a U on Mo or W can also open a gap in a crystal that is really a metal.", "r²SCAN+U can choose the wrong magnetic order, or give one to a crystal that really has none.", "A U can give moments to a compound with one d electron that really has none, as it does the metal SrVO₃, and VO₂, whose ions really pair."], "caution": "The crystal's structure or ground state is in some doubt; see the notes after the results.", "structure": {"cell": {"a": 6.29, "b": 6.439, "c": 2.964}, "sites": [["Al", "2a", 0, 0, 0], ["Mo", "2c", 0.5, 0, 0.5], ["O", "4h", 0.1978, 0, 0.5], ["O", "4i", 0, 0.2914, 0]], "relaxed_in": "r²SCAN+U (U = 2.7 eV on Mo)", "starting_structure": "a calculated one from the Alexandria database"}, "values": {"is_altermagnet": false, "largest_spin_moment_within_a_sphere_μB": 0.52}, "ground_state": {"method": "r²SCAN+U", "program": "dft", "energy_above_hull_meV_per_atom": 23, "magnetic_order": "antiferromagnetic"}, "notes_on_the_results": {"notes": ["In the calculated order, spins are opposed in all of the Mo–Mo pairs at 2.96 Å. The real crystal's pattern can be another.", "It isn't an altermagnet, since a translation takes one spin's atoms to the other's, which makes the two spins' bands the same at every k-point. None of the orders that were searched is one.", "The remaining notes are on the crystal's structure and ground state.", "A U works against bonds between atoms of Mo or W, and favours moments in their place: in our tests with r²SCAN, it removed the pairs of MoO₂'s measured structure, and took the real La₂Mo₂O₇ from 9 to 67 meV per atom above the hull. Here such atoms have moments and lie near enough to bond, so those moments, the structure and any gap may be false, and the crystal may seem more stable than it is."]}}